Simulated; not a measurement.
{"formula": "MgAg5Sn", "space_group": "C2/c", "property": "orbital make-up of the electronic states", "method": {"name": "r²SCAN, with Löwdin's projections of the states", "program": "our DFT code", "known_error": "In our tests on 61 crystals, our DFT code and VASP agreed within 0.05 eV on a centre and 1 point on a share nine times in ten, but another choice of orbitals often changes a share by 10 to 60% of itself, and typically moves a centre by 0.1 eV, or by 0.3 for an early metal's d and 0.7 for a metal's p."}, "notes": ["Our DFT code projects the states on free atoms' orbitals, made orthogonal by Löwdin's method, and our own script averages over energy, so counts and shares are approximate.", "A shell's centre is the mean energy of the middle 80% of its filled states, over all its element's atoms, and its marks are the means around their 10% and 90% points. Its count includes its share of the bonds, so a formally empty shell has one too.", "Energies are from the Fermi level, and states are counted down to −12 eV, or −17 for Sn 5s and Sn 5p. A shell may have gaps between its marks, so its centre is a mean and needn't be a level. Weight in a distant band can pull a mark far out, and the centre too.", "Densities of states are of both spins, and are converged to about 5%, except beside narrow peaks and in dips. Those at the Fermi level are averaged over about 0.1 eV, so beside a steep edge they take in its tail.", "These states are calculated without spin–orbit coupling, which would split Sn 5p.", "The remaining notes are on the crystal's structure and ground state.", "r²SCAN puts grey tin, the reference for Sn, about 0.1 eV per atom too far below white tin, the metal (against the real difference in Mehl et al., arXiv:2010.07168). So a metal's formation energy can be about 0.1 eV too high for each Sn atom, as our fit to measured intermetallics also finds, with a wide scatter. That changes its energy above the hull only where elemental Sn is a competing phase."], "caution": "Some of these results are doubtful; see the notes after them.", "values": {"filled_shells": {"Ag 4d": {"electrons_per_atom": 9.9, "centre_eV": -5.07, "lower_mark_eV": -6.2, "upper_mark_eV": -3.9}, "Sn 5s": {"electrons_per_atom": 1.7, "centre_eV": -7.43, "lower_mark_eV": -9.3, "upper_mark_eV": -1.9}, "Sn 5p": {"electrons_per_atom": 3.3, "centre_eV": -3.16, "lower_mark_eV": -6.4, "upper_mark_eV": -0.5}}, "states_at_the_fermi_level_per_eV_per_atom": 0.28, "mean_states_per_eV_per_atom_in_ranges_from_the_fermi_level": {"−1.5 to 0 eV": 0.3, "−0.3 to 0 eV": 0.28, "0 to 0.3 eV": 0.28, "0 to 1.5 eV": 0.25}, "shares_at_the_fermi_level_percent": {"Sn 5p": 29, "Ag 4d": 10, "Sn 5s": 3, "the rest": 58}, "states_at_the_fermi_level_per_eV_per_atom_of_its_element": {"Ag 4d": 0.039, "Sn 5s": 0.068, "Sn 5p": 0.56}}, "structure": {"cell": {"a": 7.21, "b": 8.015, "c": 9.762, "beta": 111.25}, "sites": [["Mg", "4e", 0, 0.2463, 0.25], ["Ag", "4e", 0, 0.5903, 0.25], ["Ag", "8f", 0.1181, 0.0715, 0.6623], ["Ag", "8f", 0.1809, 0.4039, 0.5377], ["Sn", "4c", 0.25, 0.25, 0]], "relaxed_in": "r²SCAN", "starting_structure": "a calculated one from the Alexandria database"}, "ground_state": {"method": "r²SCAN", "program": "our DFT code", "energy_above_hull_meV_per_atom": 67, "magnetic_order": "none"}, "notes_on_the_results": {"notes": ["Within 1.5 eV of the Fermi level the density of states, per eV and atom and averaged over about 0.1 eV, is highest (0.34) at −1.00 eV. Within 1.5 eV of the Fermi level it is lowest (0.21) at +0.45 eV.", "The rest of the states lies in shells that aren't named, such as most elements' outer s, or in no orbital, as between the atoms. At the Fermi level it is so large that the named shells are a poor description. Most metals' empty p shells aren't projected on, so their neighbours' counts and shares take in part of that weight."]}, "run_times": {"this_property": ["Our DFT code, r²SCAN single point with density of states (14 atoms, 196 k-points, 1,352-point k-mesh for the density of states): 1.7 min on 16 vCPUs (Intel Xeon)."]}}